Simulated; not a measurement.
{"formula": "PbZrO4", "space_group": "I4_1md", "property": "Bader charges", "method": {"name": "r²SCAN, with Bader's analysis of the density", "program": "our DFT code", "known_error": "In our tests on over 100 crystals, our DFT code's and VASP's mean charges of an element differed by 0.01 e in the median, and by about 0.3 e at most, in perchlorates, where our DFT code's match a calculation with all the electrons."}, "notes": ["Sites are numbered by element in the order of the structure's list, and are given only where an element's atoms differ by 0.05 e or more.", "A Bader charge is not an oxidation state: in a salt it's usually smaller, and in an alloy it also counts how the atoms share the space.", "Our own script averages the atoms' charges, and gives any maximum of the density on a bond between two like atoms of a non-metal or metalloid to those atoms.", "The values leave out spin–orbit coupling.", "The remaining notes are on the crystal's structure and ground state.", "The gap in r²SCAN is typically 20 to 30% too narrow, by our tests."], "values": {"mean_charges_e": {"Pb": 2.21, "Zr": 2.73, "O": -1.24}, "charges_of_unlike_sites_e": {"O1": -1.28, "O2": -1.19}, "mean_basin_volumes_Å3": {"Pb": 13.8, "Zr": 10.2, "O": 14.2}}, "structure": {"cell": {"a": 6.94, "c": 6.709}, "sites": [["Pb", "4a", 0, 0, 0], ["Zr", "4a", 0, 0, 0.4937], ["O", "8b", 0, 0.3033, 0.5061], ["O", "8b", 0, 0.3074, 0.9905]], "relaxed_in": "r²SCAN", "starting_structure": "a calculated one from the Alexandria database"}, "ground_state": {"method": "r²SCAN", "program": "our DFT code", "energy_above_hull_meV_per_atom": 67, "magnetic_order": "none"}, "notes_on_the_results": {"notes": ["The remaining notes are on the crystal's structure and ground state.", "Another structure of this formula, one built by analogy with a form of ZrGeO₄, in space group I4_1/a, lies 20 meV per atom below the crystal."]}, "run_times": {"this_property": ["Our DFT code, r²SCAN single point with Bader charges (12 atoms, 256 k-points): 18 s on 4 vCPUs (AMD EPYC)."]}}